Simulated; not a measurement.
{"step": "CH3C(CH2)CH2* + O* → CH3C(CH)CH2* + OH*", "face": "Mo(110)", "about": "Part of a network of reactions for the thermal atomic layer deposition of Mo on itself. The slab was cut from the crystal at rev-vdW-DF2's lattice (a = 3.149 Å), and is 6.7 Å thick, with its lowest 50% of atoms held. In rev-vdW-DF2's tests of this slab with Cl, CO and an adatom, a finer k-mesh than the energies' moved an energy of adsorption by up to 0.03 eV (1.5%), a wider cell (where the site was the same) by 0.02 eV (0.8%), and more held layers by 0.02 eV (0.9%), where the percentages are of those energies' mean size. ", "method": "Plane-wave PAW DFT in our DFT code. rev-vdW-DF2 made the structures and vibrations, from starts that learned potentials proposed, and r²SCAN+rVV10, optB88-vdW and RPBE are single points on those structures. optB88-vdW is close kin to rev-vdW-DF2, so their agreement shows little, and RPBE has no dispersion, so it binds large fragments too weakly. A star marks what is adsorbed. Each fragment is alone in its cell on a clean face, where a film that grows is crowded and rough. Energies are electronic, with no zero-point energy unless they say so. The slab is Mo64, with its lowest 32 atoms held, in a cell of 1.12 nm² by 25 Å, with a dipole correction. Its k-mesh is 2×2 shifted for structures and 3×3 for energies, which are extrapolated from a Gaussian smearing of 0.2 eV. Each energy had a search for lower electronic states. rev-vdW-DF2's also tested for a magnet, and the other methods have spin only where it found one. Wavenumbers are with the slab held still, so by the reduced mass the stretch of a bond to one of its atoms is too low, by up to about half where that atom is much the lighter. Reactants and products are each at their lowest found, and apart, from runs that aren't among those timed here. Atoms count as bonded within 1.22 times the sum of their covalent radii plus 0.1 Å, and hollows of different stacking aren't told apart.", "search": "The learned potential PET-MAD began 18 scans and 40 guesses with the bonds half made, and refined the lowest, which it also tried at 24 other places. Another learned potential climbed from 32 copies of the lowest tops. DFT tried 3 of the lowest paths, and a lower one may exist. Moves between sites and conformers are taken to be faster than the step. One calculator jumped between all these structures, which is the likely cause of any warning on its trajectory's energy.", "known_errors": ["Against 15 barriers of small molecules on Ru, Rh, Ir and NiAl, derived from measurements (three are those of functionals that match molecular beams, one of them RPBE), the mean absolute error was 0.41 eV (46% of the mean size) in rev-vdW-DF2, 0.50 (55%) in r²SCAN+rVV10, 0.35 (39%) in optB88-vdW and 0.16 (18%) in RPBE. On average rev-vdW-DF2 put the 7 from the gas 0.56 eV (77%) too low, the 5 splittings on the surface 0.29 eV (31%) too low and the 3 recombinations 0.28 eV (22%) too high. In rev-vdW-DF2, 29 differences between them of over 0.2 eV (0.87 on average) were 58% off, and 86% had the right sign. So rev-vdW-DF2 missed our pass mark (0.2 eV and 25%, with differences under 50% off and 85% right in sign). RPBE met it. Trends between faces are barely tested. No measured case had a halogen, a precursor or a large ligand, or was on Mo or a silicide.", "A random 162 steps were searched again on PET-MAD alone, about three times as hard and from another seed. In rev-vdW-DF2 its top was over 0.1 eV lower (about 14% of a typical barrier) in 24, and that much higher in 11. Only 10 of the lower ones were converged saddles that lead to the products, and those were at most 0.5 eV lower.", "As a test of the program alone, VASP made r²SCAN+rVV10 single points on the same structures for 1099 steps of smaller fragments without spin. Its barriers differed from our DFT code's by a mean 0.004 eV (0.6% of their mean size), and by at most 0.03."], "outcome": "The top is a saddle that was converged on DFT's forces, with a negative curvature along its mode. DFT relaxations from its two sides gave the structures before and after it. Those could stop at 0.05 eV/Å, so either may be a shelf and no true minimum.", "top_above_the_reactants_eV": {"rev-vdW-DF2": 1.37, "r²SCAN+rVV10": 1.42, "optB88-vdW": 1.43, "RPBE": 1.41, "range": "0.06 eV, 4% of their mean size (0.06 eV without RPBE)"}, "reaction_energy_eV": {"rev-vdW-DF2": 0.75, "r²SCAN+rVV10": 0.76, "optB88-vdW": 0.75, "RPBE": 0.74, "range": "0.02 eV, 3% of their mean size (0.01 eV without RPBE)", "signs": "agree"}, "rates": {"about": "By transition-state theory, at kT/h over the highest in free energy of the top and the two sides, with no tunnelling, diffusion or count of equivalent paths. Where two fragments meet, a constant is per site, and is to be multiplied by both coverages. The adsorbate's atoms vibrate harmonically on a rigid slab, with imaginary modes and those under 50 cm⁻¹ raised to that, which understates the entropy of what is loosely bound.", "°C": [200, 300, 400], "forward": {"rev-vdW-DF2_zero_point_change_to_the_top_eV": -0.13, "rev-vdW-DF2_prefactor_over_the_top_at_300_°C_per_s": "7.5e+12", "log10_rate_constant_per_s": {"rev-vdW-DF2": [-0.4, 2.0, 3.6], "r²SCAN+rVV10": [-1.0, 1.5, 3.2], "optB88-vdW": [-1.1, 1.4, 3.1], "RPBE": [-0.8, 1.6, 3.3], "range": [0.7, 0.6, 0.5], "range_without_RPBE": [0.7, 0.6, 0.5]}}, "backward": {"rev-vdW-DF2_zero_point_change_to_the_top_eV": -0.14, "rev-vdW-DF2_prefactor_over_the_top_at_300_°C_per_s": "4.6e+12", "log10_rate_constant_per_s": {"rev-vdW-DF2": [7.5, 8.4, 9.1], "r²SCAN+rVV10": [7.0, 8.0, 8.7], "optB88-vdW": [6.8, 7.8, 8.5], "RPBE": [7.0, 8.0, 8.7], "range": [0.7, 0.6, 0.6], "range_without_RPBE": [0.7, 0.6, 0.6]}}}, "in_rev-vdW-DF2": {"apart": {"CH3C(CH2)CH2*": "C to 3 Mo; H to 1 Mo (×2); C to 1 Mo; C to 2 Mo", "O*": "O to 3 Mo", "CH3C(CH)CH2*": "C to 3 Mo; H to 1 Mo (×2); C to 1 Mo; C to 2 Mo", "OH*": "O to 3 Mo"}, "along_the_path": {"before": {"eV_against_the_top_on_the_structures_mesh": -1.23, "parting_C5–H7_Å": 1.12, "forming_H7–O12_Å": 2.35, "bonded": "C to 3 Mo; H to 1 Mo (×2); C to 1 Mo; C to 2 Mo; O to 3 Mo"}, "top": {"eV_against_the_top_on_the_structures_mesh": 0.0, "parting_C5–H7_Å": 1.55, "forming_H7–O12_Å": 1.22, "bonded": "C to 3 Mo (×2); H to 1 Mo (×2); C to 1 Mo; O to 3 Mo"}, "after": {"eV_against_the_top_on_the_structures_mesh": -0.49, "parting_C5–H7_Å": 2.87, "forming_H7–O12_Å": 0.97, "bonded": "C to 3 Mo (×2); H to 1 Mo; C to 1 Mo; O to 3 Mo"}}, "at_the_top": {"bonds_to_the_slab_Å": {"C1–Mo(s)": [2.38, 2.42, 2.43], "H2–Mo(s)": [2.04], "C4–Mo(s)": [2.22], "C5–Mo(s)": [2.25, 2.28, 2.6], "H7–Mo(s)": [1.98], "O12–Mo(s)": [2.13, 2.15, 2.17]}, "own_bonds_Å": {"C1–H2": 1.16, "C1–C4": 1.48, "C4–C5": 1.45, "C4–C8": 1.5, "H7–O12": 1.22}, "bader_charge_e": -1.82, "bader_charges_e": {"C1": -0.42, "C4": -0.12, "C5": -0.61, "C8": 0.04, "O12": -1.11}, "work_function_eV": {"clean": 4.84, "with_it": 4.29}, "d_band_centre_of_the_bonded_atoms_when_clean_eV": -0.21, "largest_move_of_a_slab_atom_Å": 0.13, "wavenumbers_cm-1": "1428i 121 146 205 235 246 299 311 344 408 458 472 506 554 661 763 807 967 991 992 1013 1115 1128 1215 1274 1334 1352 1423 1425 1483 2327 2699 2806 2911 2976 3010", "structure_Å": "C1 0.00 0.00 1.78; H2 -0.11 -1.13 1.99; H3 -0.85 0.51 2.29; C4 1.31 0.50 2.25; C5 2.48 -0.17 1.72; H6 3.43 0.21 2.18; H7 2.99 -1.62 1.88; C8 1.38 1.51 3.36; H9 0.54 2.22 3.32; H10 1.35 1.00 4.34; H11 2.32 2.08 3.31; O12 3.69 -2.51 1.42; Mo(s) -1.38 0.96 0.03; Mo(s) -0.37 -1.63 0.03; Mo(s) 1.36 0.95 0.08; Mo(s) 2.31 -1.62 0.02; Mo(s) 4.13 0.90 0.02; Mo(s) 3.24 -4.19 0.10; Mo(s) 5.13 -1.71 0.07"}}, "run_times": ["a search for a fragment's poses with the learned potential PET-MAD (75 atoms): 162 s on 16 vCPUs (AMD EPYC).", "a search for a step's saddles with the learned potential PET-MAD (76 atoms): 407 s on 16 vCPUs (AMD EPYC).", "rev-vdW-DF2 search for a saddle and its ends in our DFT code, with the learned potential PET-MAD choosing the steps (76 atoms): 674 s on 16 vCPUs (AMD EPYC).", "rev-vdW-DF2 relaxation of a slab in our DFT code (64 atoms): 29 s on 16 vCPUs (AMD EPYC).", "rev-vdW-DF2 single point on a slab in our DFT code, with a search for lower electronic states, 3 runs (64 to 76 atoms): 20 to 281 s each on 16 vCPUs (AMD EPYC).", "r²SCAN+rVV10 single point on a slab in our DFT code, with a search for lower electronic states, 2 runs (64 to 76 atoms): 148 to 166 s each on 16 vCPUs (AMD EPYC).", "optB88-vdW single point on a slab in our DFT code, with a search for lower electronic states, 2 runs (64 to 76 atoms): 41 to 49 s each on 16 vCPUs (AMD EPYC).", "RPBE single point on a slab in our DFT code, with a search for lower electronic states, 2 runs (64 to 76 atoms): 45 to 46 s each on 16 vCPUs (AMD EPYC).", "searches for saddles and their ends with a learned potential, and not DFT (76 atoms): 13 s on one shared H100.", "rev-vdW-DF2 force constants of an adsorbate by finite differences in our DFT code, 2 runs (76 atoms): 431 to 500 s each on 16 vCPUs (AMD EPYC)."]}